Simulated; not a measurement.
{"formula": "La5U2S12", "space_group": "C2/m", "property": "altermagnetism and spin splitting", "method": {"name": "r²SCAN+rVV10", "program": "dft", "known_error": "Its classing of a given order agreed with a second analysis for all 137 antiferromagnets in our tests, so it is as sure as the calculated order and structure."}, "notes": ["The values leave out spin–orbit coupling.", "The remaining notes are on the crystal's structure and ground state.", "A partly filled 5f shell has several states in r²SCAN, and a calculation can end in one that is up to 0.1 eV per atom above the lowest, with another gap and another ranking of the magnetic orders.", "The moments on uranium are the spins alone, without the orbital moment, which opposes the spin and is usually as large or larger. The real moments on uranium, and their order, may be quite different, or they may vanish.", "r²SCAN puts the filled 5f levels of uranium too high and the empty ones too low, which can close a gap.", "r²SCAN+rVV10 can give a metal moments that are too large, or that the real one lacks, and can choose the wrong order."], "caution": "The crystal's structure or ground state is in some doubt; see the notes after the results.", "values": {"is_altermagnet": false, "largest_spin_moment_within_a_sphere_μB": 1.53}, "structure": {"cell": {"a": 15.759, "b": 7.61, "c": 9.148, "beta": 107.49}, "sites": [["La", "2a", 0, 0, 0], ["La", "4i", 0.295, 0, 0.1363], ["La", "4i", 0.3096, 0, 0.6741], ["U", "4h", 0, 0.251, 0.5], ["S", "4i", 0.0026, 0, 0.3084], ["S", "4i", 0.4979, 0, 0.2916], ["S", "8j", 0.1493, 0.2518, 0.0675], ["S", "8j", 0.1722, 0.2688, 0.5882]], "relaxed_in": "r²SCAN+rVV10", "starting_structure": "a calculated one from the Open Quantum Materials Database"}, "ground_state": {"method": "r²SCAN+rVV10", "program": "dft", "energy_above_hull_meV_per_atom": 97, "magnetic_order": "antiferromagnetic", "kind_of_order_is_decided_in_this_method": false}, "notes_on_the_results": {"notes": ["In the calculated order, spins are parallel out to 7.61 Å, and opposed in all of the U–U pairs at 7.88 Å and in all at 8.75 Å. The real crystal's pattern can be another.", "It isn't an altermagnet, since a translation takes one spin's atoms to the other's, which makes the two spins' bands the same at every k-point. None of the orders that were searched is one.", "The remaining notes are on the crystal's structure and ground state.", "The magnetic order is undecided, since the lowest states are too close to rank with confidence.", "The ground state's bands, in r²SCAN+rVV10, touch or overlap only slightly, and that functional can close a real gap.", "Spin–orbit coupling takes the ground state's density of states at the Fermi level from 0.08 to 0.11 per eV per atom."]}}